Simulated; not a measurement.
{"formula": "Cu2In2SeS3", "space_group": "C2", "property": "phonon spectrum", "method": {"name": "harmonic phonons by finite displacements in r²SCAN", "program": "The DFT code for the forces and phonopy 4.13 for the interpolation, with our own scripts for the force constants and sums", "known_error": "In our tests of r²SCAN on insulators without moments, the highest optical frequency at Γ, without any longitudinal shift, was typically 1.3% from the measured one (91 crystals) and the entropy at 298 K 1.2% (62), with nine in ten within about 6 and 4%, but one soft polar mode was 30% too low."}, "notes": ["The force constants are from frozen waves at 6 distinct wavevectors, on a superlattice that is at least 11 Å across.", "The sums over the modes are given whether or not the crystal survives to each temperature, and leave out anharmonicity and thermal expansion.", "An instability between the calculated wavevectors could be missed, as could a weak one to a uniform strain.", "The Debye temperature is that of a Debye spectrum with the same mean frequency, and can lie far from the usual one, which rests on the sound waves.", "The dispersion's lines are in the reciprocal axes of the conventional cell, and run from Γ up to the wave that doubles the primitive cell. A point with * is interpolated, which is least sure for the lowest branches, and can make a real mode imaginary. Without the LO–TO splitting, its longitudinal modes may be too low at ζ = 0, and any interpolated point is less sure.", "Wavevectors q are in the reciprocal axes of the conventional cell.", "The remaining notes are on the crystal's structure and ground state.", "r²SCAN puts Cu's and Ag's filled d levels too high, so such a compound's gap is typically 0.6 to 1.1 eV too narrow, and can close."], "caution": "Some of these results are doubtful; see the notes after them.", "values": {"has_imaginary_modes": false, "highest_frequency_cm-1": 321, "optical_frequencies_at_gamma_cm-1": [67, 69, 78, 80, 86, 90, 128, 141, 154, 163, 203, 204, 250, 250, 266, 285, 290, 301, 308, 310, 310], "frequencies_at_zone_boundary_cm-1": {"q = (1/2, 1/2, 1/2)": [47, 51, 52, 56, 59, 63, 82, 84, 121, 131, 137, 142, 165, 204, 210, 252, 258, 264, 285, 293, 300, 307, 308, 316], "q = (1, 0, 0)": [51, 55, 60, 62, 66, 67, 74, 77, 111, 112, 138, 149, 166, 207, 213, 255, 263, 268, 289, 296, 297, 299, 315, 318], "q = (1/2, 1/2, 0)": [54, 57, 64, 66, 72, 73, 86, 90, 115, 117, 135, 143, 166, 202, 208, 256, 262, 266, 283, 285, 306, 309, 318, 321], "q = (0, 0, 1/2)": [54, 60, 64, 67, 71, 72, 87, 87, 117, 117, 133, 143, 168, 200, 207, 250, 261, 268, 286, 291, 306, 313, 313, 318], "q = (1, 0, 1/2)": [55, 55, 66, 66, 70, 73, 87, 88, 115, 119, 136, 142, 166, 201, 212, 259, 262, 265, 276, 292, 303, 314, 315, 319]}, "dispersion_cm-1": {"(ζ, 0, 0)": {"ζ = 0": [0, 0, 0, 67, 69, 78, 80, 86, 90, 128, 141, 154, 163, 203, 204, 250, 250, 266, 285, 290, 301, 308, 310, 310], "ζ = 1/4*": [16, 18, 32, 66, 69, 77, 78, 83, 89, 129, 143, 151, 164, 204, 206, 250, 252, 267, 286, 289, 301, 306, 310, 313], "ζ = 1/2*": [32, 34, 61, 63, 69, 75, 76, 77, 85, 130, 145, 146, 165, 205, 210, 252, 256, 269, 288, 290, 300, 303, 311, 317], "ζ = 3/4*": [45, 48, 59, 67, 68, 71, 74, 80, 90, 126, 138, 148, 166, 206, 212, 254, 261, 269, 289, 293, 299, 300, 314, 318], "ζ = 1": [51, 55, 60, 62, 66, 67, 74, 77, 111, 112, 138, 149, 166, 207, 213, 255, 263, 268, 289, 296, 297, 299, 315, 318]}, "(0, ζ, 0)": {"ζ = 0": [0, 0, 0, 67, 69, 78, 80, 86, 90, 128, 141, 154, 163, 203, 204, 250, 250, 266, 285, 290, 301, 308, 310, 310], "ζ = 1/4*": [35, 40, 60, 66, 70, 72, 81, 84, 91, 130, 140, 150, 164, 202, 206, 251, 256, 267, 284, 286, 301, 310, 315, 316], "ζ = 1/2*": [52, 59, 62, 64, 73, 82, 83, 87, 107, 128, 130, 145, 166, 203, 207, 256, 262, 266, 282, 287, 306, 308, 319, 321], "ζ = 3/4*": [56, 61, 61, 66, 69, 73, 75, 81, 114, 117, 133, 146, 167, 206, 211, 257, 264, 266, 287, 288, 304, 305, 318, 319], "ζ = 1": [51, 55, 60, 62, 66, 67, 74, 77, 111, 112, 138, 149, 166, 207, 213, 255, 263, 268, 289, 296, 297, 299, 315, 318]}, "(0, 0, ζ)": {"ζ = 0": [0, 0, 0, 67, 69, 78, 80, 86, 90, 128, 141, 154, 163, 203, 204, 250, 250, 266, 285, 290, 301, 308, 310, 310], "ζ = 1/8*": [19, 22, 36, 66, 71, 76, 79, 86, 89, 129, 142, 152, 164, 203, 205, 248, 253, 267, 285, 292, 299, 308, 311, 312], "ζ = 1/4*": [36, 41, 63, 67, 72, 74, 81, 84, 89, 129, 141, 148, 166, 202, 206, 248, 257, 268, 285, 295, 298, 309, 313, 315], "ζ = 3/8*": [48, 56, 63, 66, 74, 75, 84, 88, 98, 127, 137, 144, 167, 201, 207, 250, 260, 268, 286, 292, 304, 312, 314, 317], "ζ = 1/2": [54, 60, 64, 67, 71, 72, 87, 87, 117, 117, 133, 143, 168, 200, 207, 250, 261, 268, 286, 291, 306, 313, 313, 318]}}, "density_of_states": {"bin_width_cm-1": 20, "percent_of_modes": [0, 1, 9, 18, 7, 2, 8, 5, 4, 0, 8, 0, 6, 7, 9, 15, 0]}, "mean_frequency_cm-1": 176, "mean_frequency_by_element_cm-1": {"Cu": 110, "In": 123, "Se": 156, "S": 261}, "debye_temperature_of_the_mean_frequency_K": 337, "widest_gap_cm-1": 35, "branch_groups": [{"branches": 12, "range_cm-1": [0, 154], "kinetic_energy_percent": {"Cu": 44, "In": 39}}, {"branches": 1, "range_cm-1": [163, 168], "kinetic_energy_percent": {"Se": 69, "Cu": 29}}, {"branches": 2, "range_cm-1": [200, 213], "kinetic_energy_percent": {"Se": 64, "In": 30}}, {"branches": 9, "range_cm-1": [248, 321], "kinetic_energy_percent": {"S": 86}}], "zero_point_energy_meV_per_atom": 32.7, "vibrational_free_energy_meV_per_atom": {"50 K": 32, "100 K": 27, "200 K": 7, "298 K": -25, "600 K": -162, "1000 K": -404}, "vibrational_entropy_J_per_K_mol_atoms": {"50 K": 5.0, "100 K": 13.0, "200 K": 25.9, "298 K": 34.8, "600 K": 51.5, "1000 K": 64.1}, "isochoric_heat_capacity_J_per_K_mol_atoms": {"50 K": 8.3, "100 K": 15.2, "200 K": 21.3, "298 K": 23.1, "600 K": 24.5, "1000 K": 24.8}, "isochoric_specific_heat_at_298_K_J_per_g_K": 0.348, "mean_on_site_force_constant_N_per_m": {"Cu": 56, "In": 146, "Se": 132, "S": 139}, "rms_displacement_along_one_axis_at_298_K_Å": {"Cu": 0.132, "In": 0.105, "Se": 0.1, "S": 0.1}, "rms_displacement_along_one_axis_at_0_K_Å": {"Cu": 0.055, "In": 0.041, "Se": 0.043, "S": 0.051}, "rms_displacement_by_axis_at_298_K_Å": {"Cu": {"a": 0.127, "b": 0.134, "c": 0.132}, "In": {"a": 0.104, "b": 0.105, "c": 0.106}, "Se": {"a": 0.1, "b": 0.097, "c": 0.102}, "S": {"a": 0.101, "b": 0.1, "c": 0.099}}}, "structure": {"cell": {"a": 12.565, "b": 5.593, "c": 5.586, "beta": 116.28}, "sites": [["Cu", "4c", 0.1324, 0, 0.3984], ["In", "4c", 0.1263, 0.4805, 0.8717], ["Se", "2a", 0, 0.7727, 0], ["S", "2b", 0, 0.2086, 0.5], ["S", "4c", 0.25, 0.7368, 0.7243]], "relaxed_in": "r²SCAN", "starting_structure": "a calculated one from the Open Quantum Materials Database"}, "ground_state": {"method": "r²SCAN", "program": "dft", "energy_above_hull_meV_per_atom": 3, "magnetic_order": "none"}, "notes_on_the_results": {"notes": ["With so small a gap the electrons are smeared by 0.15 eV, as a metal's are, which can put some of them across it.", "The band gap in r²SCAN is too small for Born charges, so the LO–TO splitting is left out near Γ, and the top of each band of modes may be too low. So may the highest frequency, and any gap between the bands may be too wide or not be real.", "The zone's boundary is listed only where a wave doubles the cell. The softest mode there has 58% of its kinetic energy on In, 20% on Se and 13% on Cu."]}, "run_times": {"this_property": ["r²SCAN single point, 114 runs: from 20 s (8 atoms, 600 k-points) to 2.1 min (16 atoms, 300 k-points) on 16 vCPUs, summing to 1.7 h.", "phonopy, phonon spectrum and thermal properties from given force constants (8 atoms): 2 s on 4 vCPUs (AMD EPYC).", "phonopy, phonon density of states from given force constants (8 atoms): 1 s on 4 vCPUs (AMD EPYC).", "phonopy, phonon dispersion from given force constants (8 atoms): 2 s on 4 vCPUs (AMD EPYC).", "Together these used 27 vCPU-hours."]}}